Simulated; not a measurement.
{"formula": "RbLi2IBr2", "space_group": "P2_1/m", "property": "relaxed structure and formation energy", "method": {"name": "r²SCAN+rVV10", "program": "dft"}, "notes": ["The values with spin–orbit coupling rest on a further run, with no atom moved. All the others leave it out.", "The hull is built from a list of measured and predicted phases of these elements, in the same method. Most of those were relaxed by a learned potential and then loosely by DFT, which in a few left the potential's cell as it was.", "A label such as Br1 counts that element's sites, in the structure's order.", "The formation energy is relative to bcc Rb, bcc Li, solid I₂ and solid Br₂.", "Our list of phases has no other structure of this formula, so none was compared.", "The gap of a halide in r²SCAN+rVV10 is typically 25 to 35% too narrow, by our tests.", "With spin–orbit coupling a gap in r²SCAN+rVV10 is usually too narrow, so it needn't be nearer the real one than the gap without."], "structure": {"cell": {"a": 7.686, "b": 6.09, "c": 8.318, "beta": 106.09}, "sites": [["Rb", "2e", 0.1524, 0.25, 0.3229], ["Li", "4f", 0.3645, 0.0019, 0.801], ["I", "2e", 0.6784, 0.25, 0.9304], ["Br", "2e", 0.1061, 0.25, 0.725], ["Br", "2e", 0.6178, 0.25, 0.4179]], "relaxed_in": "r²SCAN+rVV10", "before_relaxation": {"source": "a calculated one from the Alexandria database", "space_group": "P2_1/m", "cell": {"a": 7.714, "b": 6.232, "c": 9.253, "beta": 106.24}, "sites": [["Rb", "2e", 0.1648, 0.25, 0.3679], ["Li", "4f", 0.3612, 0.0019, 0.8179], ["I", "2e", 0.6716, 0.25, 0.9381], ["Br", "2e", 0.1018, 0.25, 0.7276], ["Br", "2e", 0.6182, 0.25, 0.3829]]}}, "values": {"formation_energy_eV_per_atom": -1.67, "energy_above_hull_meV_per_atom": 58, "cohesive_energy_eV_per_atom": 3.08, "band_gap_eV": 4.85, "gap_is_direct": true, "least_direct_gap_eV": 4.85, "density_g_per_cm3": 3.43, "volume_Å3_per_atom": 31.17, "magnetic_order": "none", "formation_energy_with_spin_orbit_eV_per_atom": -1.662, "band_gap_with_spin_orbit_eV": 4.67, "least_direct_gap_with_spin_orbit_eV": 4.67, "dimensions_of_bonding": 3, "is_polar": false, "nearest_neighbours_Å": {"Li–Br": 2.41, "Li–I": 2.8, "Rb–Br": 3.44}, "neighbours": {"Rb": "6 Br at 3.44 to 3.86 Å, 3 I (2 at 4.11 and 1 at 4.16 Å) and 4 Li (2 at 4.12 and 2 at 4.14 Å) [1 more Br at 4.39 Å]", "Li": "2 Br at 2.41 and 2.44 Å (114° apart) and 2 I at 2.80 Å [LiBr₂I₂ tetrahedron, angles 106 to 114°]", "I": "4 Li at 2.80 Å and 3 Rb (2 at 4.11 and 1 at 4.16 Å)", "Br1": "2 Li at 2.44 Å (77° apart) and 3 Rb (1 at 3.46 and 2 at 3.60 Å)", "Br2": "2 Li at 2.41 Å (79° apart) and 3 Rb (1 at 3.44 and 2 at 3.86 Å)"}, "shortest_distances_of_other_pairs_Å": {"Li–Li": 3.02}, "lowest_mixture_of_other_formulas": [{"formula": "LiBr", "space_group": "Fm-3m", "share_of_atoms": 0.667, "formation_energy_eV_per_atom": -1.736, "structure_is_from": "the Materials Project"}, {"formula": "RbI", "space_group": "Fm-3m", "share_of_atoms": 0.333, "formation_energy_eV_per_atom": -1.71, "structure_is_from": "the Materials Project"}], "energy_above_that_mixture_meV_per_atom": 58}, "notes_on_the_results": {"notes": ["DFT reaches this structure both by itself and after a learned potential has taken the relaxation's first steps. No distortion of lower symmetry was looked for, except any that an order of spins or orbitals brings, so the crystal may be unstable against one.", "Through its 2 I and 2 Br, Li shares edges with 3 Li, and corners with 2 Li (Li–I–Li 109°). That count leaves out Rb.", "No moments survive from a start with parallel spins.", "The band gap is direct, at Γ."], "on_the_method": {"known_error": "On compounds with a large volume per atom in our tests, it missed measured formation enthalpies by 0.06 eV per atom and volumes by 1.7% on average. Its competing phases and elements may have used any of our builds. Put on one zero, their energies agreed within 0.13 meV per atom in nine of ten, but about one magnetic run in fifty ended in another state."}}, "run_times": {"relaxation_and_ground_state": ["The learned potential PET-MAD, first guess at the structure, which DFT may not use (12 atoms): 17 s on 4 vCPUs (AMD EPYC).", "r²SCAN+rVV10 single point, 3 runs (12 atoms): from 8 s (18 k-points) to 13 s (24 k-points, spin-polarised) on 4 vCPUs (Intel Xeon), summing to 33 s.", "r²SCAN+rVV10 single point (12 atoms, 100 k-points): 6 s on 16 vCPUs (Intel Xeon).", "r²SCAN+rVV10 relaxation, 3 runs (12 atoms): from 6 s (18 k-points, 2 steps) to 11 s (18 k-points, 6 steps) on 16 vCPUs (Intel Xeon), summing to 26 s.", "r²SCAN+rVV10 single point with band energies (12 atoms, 24 k-points, bands at 84 k-points): 8 s on 16 vCPUs (Intel Xeon).", "r²SCAN+rVV10 single point with band energies (12 atoms, 24 k-points, bands at 20 k-points): 13 s on 4 vCPUs (Intel Xeon).", "r²SCAN+rVV10+SOC single point with band energies, 2 runs (12 atoms, 18 k-points): 10 s (bands at 13 k-points) and 16 s (with a search for the band edges over many further k-points) on 16 vCPUs (Intel Xeon).", "Together these used 22 vCPU-minutes."]}}